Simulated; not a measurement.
{"material": "amorphous Si₀.₈Al₀.₂O₀.₇₆N₀.₇₆ on GaN", "family": "amorphous insulators on GaN and silicon carbide", "design": {"channel": "GaN", "host": "Si", "guest": "Al", "share": 0.2, "nitrogen": 0.5}, "what": "one cell of amorphous Si₀.₈Al₀.₂O₀.₇₆N₀.₇₆", "formula": "Al10N38O38Si40", "method": "Quenched from the melt with the learned potential PET-MAD, which also gave the vibrations, and relaxed with its cell in r²SCAN (our DFT code). The gap with vibrations is from one snapshot, so its difference from the gap at rest is noisy. A gap is at Γ. It passes over one filled level for every 20 anions, and up to as many empty ones that are spread over fewer than ten atoms. The optical permittivity is from r²SCAN in VASP.", "check_against_measurements": {"summary": "Barriers for holes were compared with 18 photoemission values from three groups, mostly of simple oxides on GaN. A change of insulator within one group's values was 0.63 eV off, against 1.03 eV for predicting no change, but among the metal oxides alone it was hardly better than predicting no change. Barriers for electrons failed the same check (1.6 eV off, no better than no change), and oxynitrides, the interface's own dipole and the other properties are unchecked.", "properties": {"barrier for holes": {"bar": "missed, with an error in a change of 0.63 eV, where 0.5 was allowed and predicting no change gives 1.03", "least_change_taken_as_resolved": "0.65 eV"}}, "failed": {"barrier for electrons": "an error in a change of 1.63 eV, against a bar of 0.50 and 1.60 for predicting no change"}}, "known_limit": "Against 12 measured cases on GaN and SiC, ten of this method's conduction edges were within about 0.8 eV, as often high as low. MgO's was about 3 eV too low, and that of an oxide of Al and Ti 1.5 eV too high. So a change in the barrier for electrons between insulators was no better than predicting none.", "caveats": ["By our own rule, a cell is partly crystallised if its cations' strongest Bragg peak is over half a perfect crystal's. Glassy ones have 0.15 to 0.4 of it, and some lie between.", "The hybrid's gaps of these glasses can miss those of real films by about 2 eV either way. Silica's is 9.9 eV against a measured 8.9 (Afanas'ev and Stesmans, 2000), and MgO's barriers on GaN are 2.3 eV for holes and 0.1 for electrons, against a measured 1.2 and 2.8 (Supardan and colleagues, 2019)."], "quench_ps": 13.8, "partly_crystallised": false, "density_g_cm3": 2.518, "optical_permittivity_zz": 2.902, "gap_ev": {"r2scan": 3.821, "hse06": 4.772, "dielectric_dependent_pbe0": 6.388, "dielectric_dependent_pbe0_with_vibrations": 6.625}, "cations": {"Al": {"anions_around": 4.0, "median_bond_angstrom": 1.85}, "Si": {"anions_around": 3.975, "median_bond_angstrom": 1.701}}, "largest_force_left_ev_angstrom": 0.016, "structure_from_learned_potential": {"lattice_angstrom": [[11.87, 0.0, 0.0], [0.0, 11.87, 0.0], [0.0, 0.0, 11.87]], "sites_fractional": [["N", 0.9423, 0.7766, 0.6723], ["Si", 0.3835, 0.7762, 0.8589], ["N", 0.7261, 0.8086, 0.4659], ["Si", 0.3034, 0.374, 0.5214], ["N", 0.0963, 0.236, 0.9984], ["O", 0.1185, 0.9071, 0.7105], ["O", 0.5261, 0.9422, 0.7238], ["O", 0.2672, 0.0205, 0.3915], ["Al", 0.5747, 0.8044, 0.4258], ["Si", 0.8296, 0.1044, 0.6042], ["O", 0.932, 0.7653, 0.0751], ["N", 0.524, 0.797, 0.8835], ["N", 0.9992, 0.545, 0.6603], ["N", 0.6659, 0.3894, 0.9706], ["Si", 0.7539, 0.0954, 0.8408], ["O", 0.465, 0.9008, 0.4273], ["Si", 0.8006, 0.1911, 0.3701], ["N", 0.3114, 0.2379, 0.5135], ["Al", 0.86, 0.802, 0.8119], ["Si", 0.4184, 0.3213, 0.1462], ["Al", 0.6348, 0.2451, 0.0053], ["Si", 0.6183, 0.8861, 0.81], ["Si", 0.4606, 0.8362, 0.1684], ["Si", 0.2558, 0.6765, 0.7437], ["Si", 0.384, 0.9738, 0.3429], ["Al", 0.2033, 0.8345, 0.1932], ["N", 0.7241, 0.099, 0.6958], ["Si", 0.5759, 0.4407, 0.2978], ["Si", 0.6172, 0.1989, 0.7128], ["Si", 0.565, 0.3587, 0.532], ["O", 0.7211, 0.9784, 0.1864], ["N", 0.4584, 0.0865, 0.2776], ["N", 0.5579, 0.6534, 0.4798], ["N", 0.1551, 0.7515, 0.3077], ["Si", 0.0235, 0.1306, 0.5775], ["O", 0.1905, 0.4567, 0.9085], ["O", 0.8843, 0.1142, 0.8722], ["O", 0.9199, 0.211, 0.622], ["N", 0.7788, 0.7548, 0.2305], ["Si", 0.4264, 0.0306, 0.7044], ["Si", 0.209, 0.5945, 0.9237], ["O", 0.1262, 0.8615, 0.0754], ["N", 0.3908, 0.4609, 0.1106], ["N", 0.6923, 0.785, 0.0471], ["Si", 0.8527, 0.547, 0.6967], ["Si", 0.4791, 0.5658, 0.1566], ["Si", 0.5727, 0.7234, 0.9959], ["Si", 0.6868, 0.8505, 0.1786], ["O", 0.2274, 0.5964, 0.6394], ["Si", 0.9955, 0.1906, 0.3277], ["N", 0.7555, 0.5963, 0.6077], ["N", 0.4811, 0.165, 0.6929], ["N", 0.7246, 0.8204, 0.7448], ["O", 0.9585, 0.8669, 0.8956], ["N", 0.1014, 0.619, 0.4571], ["O", 0.7688, 0.1275, 0.4849], ["O", 0.9015, 0.2865, 0.3817], ["O", 0.5721, 0.8245, 0.2594], ["O", 0.4938, 0.221, 0.0704], ["Si", 0.5423, 0.1936, 0.3274], ["N", 0.8875, 0.6381, 0.8217], ["Si", 0.6844, 0.5742, 0.4827], ["Si", 0.8106, 0.7086, 0.0969], ["Si", 0.0623, 0.7539, 0.417], ["O", 0.2328, 0.5274, 0.2813], ["N", 0.1494, 0.1179, 0.6422], ["O", 0.3338, 0.7893, 0.7261], ["O", 0.14, 0.4014, 0.1094], ["Al", 0.7685, 0.762, 0.6098], ["O", 0.1397, 0.034, 0.8862], ["O", 0.3292, 0.6475, 0.4353], ["N", 0.682, 0.1865, 0.2898], ["N", 0.469, 0.7038, 0.1061], ["O", 0.8034, 0.4574, 0.7948], ["O", 0.2952, 0.2581, 0.1531], ["Si", 0.011, 0.6649, 0.7477], ["N", 0.6248, 0.3389, 0.6643], ["N", 0.3342, 0.6376, 0.8637], ["N", 0.6147, 0.5095, 0.175], ["Si", 0.0157, 0.8896, 0.6199], ["Al", 0.2415, 0.5065, 0.1388], ["O", 0.0855, 0.8532, 0.5071], ["N", 0.6368, 0.4392, 0.4326], ["Al", 0.2128, 0.1152, 0.4885], ["O", 0.6815, 0.9854, 0.8873], ["O", 0.5072, 0.9376, 0.0886], ["N", 0.9378, 0.0077, 0.6006], ["N", 0.0675, 0.1475, 0.4426], ["Si", 0.1588, 0.2618, 0.1266], ["Si", 0.2118, 0.6313, 0.3629], ["Al", 0.6845, 0.3691, 0.818], ["O", 0.9732, 0.0081, 0.0582], ["Si", 0.8757, 0.5272, 0.9204], ["Al", 0.4399, 0.0711, 0.1194], ["Si", 0.1162, 0.5418, 0.5735], ["Si", 0.7625, 0.1078, 0.1909], ["N", 0.8026, 0.5752, 0.0377], ["N", 0.5368, 0.2247, 0.474], ["N", 0.4985, 0.3224, 0.2683], ["Si", 0.2766, 0.9943, 0.9267], ["Si", 0.4311, 0.1707, 0.5558], ["O", 0.1787, 0.4221, 0.5351], ["N", 0.66, 0.2108, 0.8532], ["Si", 0.6735, 0.5072, 0.0425], ["N", 0.9692, 0.4352, 0.9441], ["N", 0.4267, 0.4455, 0.519], ["O", 0.9331, 0.7625, 0.3882], ["O", 0.0904, 0.222, 0.2347], ["N", 0.3142, 0.0226, 0.7894], ["Al", 0.0091, 0.1078, 0.956], ["Si", 0.9981, 0.8775, 0.027], ["O", 0.7749, 0.601, 0.3839], ["O", 0.3204, 0.0644, 0.0311], ["O", 0.2008, 0.6212, 0.0564], ["Si", 0.0891, 0.3813, 0.971], ["O", 0.7374, 0.163, 0.07], ["O", 0.591, 0.5916, 0.9681], ["Si", 0.1763, 0.0261, 0.7439], ["Si", 0.8033, 0.7357, 0.3685], ["Si", 0.4435, 0.5767, 0.4468], ["O", 0.4697, 0.5431, 0.3071], ["N", 0.1311, 0.6743, 0.8222], ["O", 0.3098, 0.8611, 0.9405], ["O", 0.3811, 0.0406, 0.572], ["N", 0.8825, 0.1155, 0.2717], ["N", 0.3443, 0.883, 0.2306]]}, "structure_after_r2scan": {"lattice_angstrom": [[11.855, -0.035, -0.23], [-0.035, 11.81, 0.09], [-0.23, 0.09, 11.938]], "sites_fractional": [["N", 0.9395, 0.7768, 0.6719], ["Si", 0.3828, 0.7776, 0.8598], ["N", 0.7282, 0.809, 0.4647], ["Si", 0.302, 0.3731, 0.518], ["N", 0.0974, 0.2359, 0.9988], ["O", 0.1172, 0.9065, 0.7157], ["O", 0.5257, 0.9413, 0.7181], ["O", 0.2679, 0.0194, 0.3846], ["Al", 0.5765, 0.8046, 0.4248], ["Si", 0.8332, 0.1085, 0.6048], ["O", 0.9305, 0.7672, 0.0767], ["N", 0.5241, 0.7997, 0.882], ["N", 0.9984, 0.5429, 0.6614], ["N", 0.6618, 0.3907, 0.9682], ["Si", 0.7551, 0.097, 0.84], ["O", 0.469, 0.9027, 0.4285], ["Si", 0.803, 0.1942, 0.3682], ["N", 0.3102, 0.237, 0.5062], ["Al", 0.8612, 0.8006, 0.8102], ["Si", 0.4168, 0.3218, 0.1457], ["Al", 0.6309, 0.2449, 0.0025], ["Si", 0.6193, 0.8843, 0.8059], ["Si", 0.4595, 0.8363, 0.1679], ["Si", 0.255, 0.676, 0.7461], ["Si", 0.3854, 0.973, 0.3411], ["Al", 0.202, 0.8359, 0.1968], ["N", 0.729, 0.1051, 0.6947], ["Si", 0.5762, 0.4411, 0.2968], ["Si", 0.6184, 0.1999, 0.7096], ["Si", 0.5637, 0.3584, 0.5295], ["O", 0.7168, 0.9775, 0.1939], ["N", 0.4595, 0.0855, 0.2765], ["N", 0.5599, 0.6522, 0.476], ["N", 0.1519, 0.7551, 0.3115], ["Si", 0.0271, 0.1303, 0.5736], ["O", 0.187, 0.4568, 0.9101], ["O", 0.886, 0.1166, 0.8726], ["O", 0.9285, 0.2129, 0.62], ["N", 0.783, 0.754, 0.2326], ["Si", 0.4245, 0.0298, 0.7036], ["Si", 0.21, 0.5947, 0.9253], ["O", 0.1284, 0.8599, 0.0741], ["N", 0.3867, 0.4617, 0.11], ["N", 0.6897, 0.7859, 0.0512], ["Si", 0.8524, 0.5432, 0.6983], ["Si", 0.4786, 0.5667, 0.1525], ["Si", 0.5695, 0.7257, 0.9973], ["Si", 0.6868, 0.8484, 0.182], ["O", 0.2271, 0.5943, 0.6437], ["Si", 0.9967, 0.1898, 0.3257], ["N", 0.7552, 0.5958, 0.6087], ["N", 0.4821, 0.1628, 0.6887], ["N", 0.7233, 0.8177, 0.7429], ["O", 0.9587, 0.8672, 0.8953], ["N", 0.1022, 0.6187, 0.4592], ["O", 0.7713, 0.136, 0.4849], ["O", 0.9064, 0.2887, 0.3759], ["O", 0.5732, 0.8213, 0.2604], ["O", 0.4917, 0.2238, 0.0702], ["Si", 0.543, 0.1933, 0.3279], ["N", 0.8897, 0.6362, 0.8208], ["Si", 0.6853, 0.5734, 0.4823], ["Si", 0.8101, 0.7098, 0.0993], ["Si", 0.0649, 0.7564, 0.4215], ["O", 0.2283, 0.5293, 0.2827], ["N", 0.1539, 0.1156, 0.6393], ["O", 0.3314, 0.79, 0.7265], ["O", 0.14, 0.4003, 0.1114], ["Al", 0.7692, 0.7617, 0.6095], ["O", 0.1428, 0.0363, 0.8844], ["O", 0.3303, 0.6475, 0.4337], ["N", 0.6812, 0.1878, 0.2888], ["N", 0.467, 0.7058, 0.1034], ["O", 0.8013, 0.4561, 0.7971], ["O", 0.2955, 0.255, 0.1561], ["Si", 0.0105, 0.6638, 0.7466], ["N", 0.6229, 0.3409, 0.6639], ["N", 0.3345, 0.6379, 0.8672], ["N", 0.6143, 0.5088, 0.1737], ["Si", 0.0154, 0.8895, 0.6207], ["Al", 0.2399, 0.5075, 0.1421], ["O", 0.0902, 0.853, 0.5144], ["N", 0.6374, 0.4381, 0.4325], ["Al", 0.2164, 0.1068, 0.4882], ["O", 0.6851, 0.9837, 0.8823], ["O", 0.5054, 0.9394, 0.0901], ["N", 0.9384, 0.0087, 0.5982], ["N", 0.0695, 0.1435, 0.4406], ["Si", 0.1588, 0.2601, 0.1283], ["Si", 0.2083, 0.6318, 0.3647], ["Al", 0.6803, 0.37, 0.8178], ["O", 0.977, 0.0082, 0.0575], ["Si", 0.8736, 0.5279, 0.9229], ["Al", 0.441, 0.0728, 0.1203], ["Si", 0.1152, 0.5397, 0.5762], ["Si", 0.7584, 0.1074, 0.1931], ["N", 0.8003, 0.5775, 0.036], ["N", 0.5369, 0.2223, 0.4736], ["N", 0.4978, 0.3227, 0.2686], ["Si", 0.2789, 0.9938, 0.927], ["Si", 0.4301, 0.1696, 0.5519], ["O", 0.1788, 0.4209, 0.5381], ["N", 0.6591, 0.21, 0.8521], ["Si", 0.6712, 0.5073, 0.0419], ["N", 0.9656, 0.4345, 0.951], ["N", 0.4272, 0.4438, 0.5131], ["O", 0.9342, 0.7657, 0.3973], ["O", 0.0906, 0.2198, 0.2341], ["N", 0.3173, 0.0223, 0.7914], ["Al", 0.0131, 0.1077, 0.9552], ["Si", 0.9987, 0.8774, 0.0268], ["O", 0.7765, 0.6009, 0.3875], ["O", 0.32, 0.0647, 0.0318], ["O", 0.2005, 0.6218, 0.0562], ["Si", 0.0877, 0.3815, 0.9729], ["O", 0.7313, 0.1598, 0.0705], ["O", 0.5845, 0.593, 0.9707], ["Si", 0.1779, 0.0257, 0.7446], ["Si", 0.8053, 0.7363, 0.3715], ["Si", 0.4444, 0.5761, 0.4421], ["O", 0.4706, 0.5452, 0.3031], ["N", 0.132, 0.6744, 0.8211], ["O", 0.3107, 0.8597, 0.9412], ["O", 0.3722, 0.0405, 0.5714], ["N", 0.8808, 0.1159, 0.2725], ["N", 0.3457, 0.8791, 0.2317]]}, "run_times": ["r²SCAN and HSE06 on the channel's crystal in our DFT code (4 atoms): 11 s on 16 vCPUs (Intel Xeon).", "melt, quench and vibrations of the glass with PET-MAD, 6 runs (126 atoms): 1,090 to 1,171 s each on 4 vCPUs (Intel Xeon).", "r²SCAN relaxation of the glass in our DFT code, 5 runs (126 atoms): 115 to 308 s each on 16 vCPUs (AMD EPYC, Intel Xeon).", "levels of the glass in our DFT code, once with HSE06 and twice with dielectric-dependent PBE0, 5 runs (126 atoms): 149 to 231 s each on 16 vCPUs (AMD EPYC).", "r²SCAN relaxation of the glass in our DFT code, with no result: 765 s on 16 vCPUs (Intel Xeon).", "melt and quench of the insulator on the channel with PET-MAD, 10 runs (314 atoms): 1,015 to 2,697 s each on 16 vCPUs (AMD EPYC, Intel Xeon).", "r²SCAN relaxation of the stack in our DFT code, 10 runs (404 atoms): 300 to 1,037 s each on 16 vCPUs (AMD EPYC, Intel Xeon)."]}